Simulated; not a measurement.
{"formula": "BeP2", "space_group": "C2/c", "property": "large polarons", "method": {"name": "r²SCAN, by Fröhlich's model and Feynman's solution of it, from the band masses, the Born charges and the vibrations at Γ", "program": "dft", "known_error": "In our tests on six simple semiconductors and halides, the electrons' coupling lay within 20% of the value that follows from measurements in five (listed by Devreese, arXiv:cond-mat/0004497) and was half of it in CuCl (whose measured phonon we took from memory), and holes, edges of d or f bands and compounds of Pb, Bi or Po weren't tested."}, "notes": ["Masses are in electron masses, at the polar phonons' energy from each band edge, and α is the Fröhlich coupling. The model leaves out short-range forces, which can trap a carrier whatever its α.", "Here k is in the reciprocal vectors of the cell that is given."], "caution": "Some of these results are doubtful; see the notes after them.", "structure": {"cell": {"a": 10.04, "b": 10.04, "c": 7.923, "beta": 108.42}, "sites": [["Be", "8f", 0.0835, 0.1865, 0.0766], ["Be", "8f", 0.1703, 0.4394, 0.4268], ["P", "4e", 0, 0.0669, 0.25], ["P", "4e", 0, 0.5578, 0.25], ["P", "8f", 0.0807, 0.312, 0.5796], ["P", "8f", 0.166, 0.064, 0.9159], ["P", "8f", 0.2463, 0.3122, 0.2531]], "relaxed_in": "r²SCAN", "starting_structure": "a calculated one from the Materials Project"}, "values": {"electron_frohlich_coupling": null, "electron_polaron_binding_meV": null, "electron_polaron_mass_m_e": null, "hole_frohlich_coupling": 0.029, "hole_polaron_binding_meV": 2.1, "hole_polaron_mass_m_e": 0.37, "mean_longitudinal_polar_phonon_meV": 72}, "ground_state": {"method": "r²SCAN", "program": "dft", "energy_above_hull_meV_per_atom": 0, "magnetic_order": "none"}, "notes_on_the_results": {"notes": ["ε∞ is 9.06 and ε₀ is 9.33, and 1/ε∞ − 1/ε₀, as a mean over directions, is 0.00319. The longitudinal polar modes that screen most lie between 61 and 82 meV.", "Electrons, at a point near k = (0.33, 0, 0.42): the conductivity mass is 0.46, and α uses ⟨√m⟩² = 0.51. Summed over the polar modes, α is 0.03, and with a mean phonon of 72 meV the length √(ħ/2mω) is 10.3 Å. The polaron is bound by 2.3 meV, and its mass is 0.46. With the band's anisotropy, the coupling is taken to add to the polaron's mass as α = 0.04 would in a round band. By direction and band, the masses run from about 0.29 to 1.2 or more, so one mass stands for them only roughly. None of these numbers for the electrons counts as a value, since in r²SCAN another valley, or a flat stretch of the band, lies within 0.05 eV of their edge, and the model leaves that out.", "Holes, at Γ: the conductivity mass is 0.36, and α uses ⟨√m⟩² = 0.44, over 2 bands. Summed over the polar modes, α is 0.03, and with a mean phonon of 72 meV the length √(ħ/2mω) is 11.0 Å. The polaron is bound by 2.1 meV, and its mass is 0.37. By direction and band, the masses run from about 0.17 to 1.7 or more, so one mass stands for them only roughly.", "With so narrow a calculated gap, ε∞ and a light band's mass can be far off, and the polarons' values with them.", "The remaining notes are on the crystal's structure and ground state.", "At its size, the gap in r²SCAN is typically 20 to 40% too narrow, by our tests, and can be under half the real one."]}, "run_times": {"this_property": ["r²SCAN DFPT Γ-point phonons, permittivity and Born charges with their ground state (24 atoms, 60 k-points, 160-point k-mesh for the field's response in a reduced basis): 5.5 min on 16 vCPUs (AMD EPYC).", "r²SCAN single point with band energies, 3 runs (24 atoms, 32 k-points): from 5 s (bands at 15 k-points) to 30 s (bands at 197 k-points) on 16 vCPUs, summing to 43 s.", "r²SCAN single point with band energies, 3 runs (24 atoms, 32 k-points): from 16 s to 23 s (both of those: bands at 9 k-points) on 4 vCPUs (AMD EPYC), summing to 56 s.", "Together these used 1.7 vCPU-hours."]}}